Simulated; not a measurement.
{"material": "amorphous SiO₂/largely crystalline HfO₂ with an oxide layer of Ac, at 3.6×10¹⁴ cations/cm²", "family": "thinner and thicker dipole layers between amorphous silica and largely crystalline hafnia", "design": {"dopant": "Ac", "codopant": null, "share": 50, "cations": 4}, "added_cations_1e14_per_cm2": {"Ac": 3.63}, "method": "Learned potentials made this structure. NEP89 quenched the two films, and PET-MAD relaxed them, and then, with every mass set to 25 u, melted the middle of the stack at 5000 K, held it at 3200 K for 4.5 ps, cooled it to 1400 K in 9 ps and then to 100 K, and relaxed it. r²SCAN at 500 eV (PAW, Γ point, dipole correction) then relaxed it for up to 12 steps, towards 0.12 eV/Å. Atoms tagged 0 stayed where the potentials put them, and those tagged 2 moved as one body. The undoped stacks' and crystalline oxides' values were calculated beforehand in the DFT code, with the same PAW files. A threshold shift is the vacuum step of a blank, which is the same stack with a layer of HfO₂, less this stack's. The blank's layer has as many cations as this one. What HSE06 adds to the blank is taken from a blank with eight. No cell was tested for whether bonds still join the silica to the hafnia.", "check_against_measurements": "At this dose the method failed its check. With La, Al and Y, mean shifts from the blank were 0.165 V off, where predicting no shift gives 0.166, though the three came out in the measured order. From the stack with no layer, which wasn't the check's zero, they were 0.05 V off. The measured values were interpolated or scaled from other doses, and the other elements and quantities are unchecked at this one. No measured shift was compared for Ac.", "limits": "There is no silicon channel, gate metal or fixed charge, and the layer was put at the interface by hand. The potentials have no explicit long-range electrostatics. PET-MAD's energies favour large dipoles more than r²SCAN's do, so it probably exaggerates differences between layers. The slab's free faces can set its gap. The melt's height is fixed by an assumed volume for each oxide, which the added thickness mostly repeats.", "note": "This is one small glass. Its step scatters from glass to glass by 0.6 to 1.2 V, depending on the layer, so only the mean of many is a prediction. A state's shares are as the DFT code divides it among the atoms, and another division would give other shares.", "zero_of_the_shifts": "The blank only adds HfO₂ to HfO₂, which should shift nothing, yet its vacuum step lies 0.21 ± 0.05 V from that of the stack with no layer, for an unknown cause. So the zero of these shifts is unsure by about that much, and those from the blank were mostly more negative than the measured ones.", "threshold_shift_of_all_cells_V": {"mean": -0.321, "standard_error": 0.074, "cells": 128, "mean_from_the_stack_with_no_layer": -0.108}, "r2SCAN": {"vacuum_step_hafnia_less_silica_eV": -2.112, "slab_gap_eV": 3.51, "highest_filled_state_shares": {"Si": 0.04, "O": 0.93, "Hf": 0.01, "Ac": 0.03}, "lowest_empty_state_shares": {"Si": 0.0, "O": 0.4, "Hf": 0.59, "Ac": 0.01}, "threshold_shift_V": 0.305, "largest_force_left_eV_per_angstrom": 0.086, "dopants": {"Ac": {"effective_coordination_number": 5.06, "oxygen_bond_angstrom": 2.489, "share_of_its_oxygens_on_Si": 0.35, "share_of_its_oxygens_on_Hf": 0.8}}, "Si_O_Si_bridges": 39, "oxygens_on_one_Si": 18, "O_O_bonds": 0}, "structure_from_the_learned_potentials": {"cell_angstrom": [10.5, 10.5, 28.0], "elements": "Si O O Si O O Si O O O O O O O O O O O Si Si O Si O O O O Si Si O O Si O O Si Si O Si O Si Si O O O O Si Si O O O O O O O Si Si O O O Si Si Si O O Si O O O Si O O O Si O Hf Hf O Hf O O O Hf O O Hf O O O O O O Hf Hf Hf O O O O Hf O Hf Hf O O Hf Hf O O Hf O Hf Hf O Hf O Hf O Hf O O O O O Hf O O Hf O O O Hf O O O O O O O O O O O Hf O Hf Ac O O Ac Ac O O Ac O O", "tags": "1101100101110010011011110110010001000101000001111001001000110110100010101112221221122122211212112222111212211222211211112211221211212112212211121111111111", "positions_angstrom": [[0.58, 6.042, 10.872], [3.445, 6.612, 9.746], [6.627, 9.704, 5.315], [8.101, 5.209, 11.486], [7.042, 6.356, 12.042], [6.718, 4.893, 7.509], [4.509, 2.993, 8.222], [5.857, 2.997, 9.189], [7.6, 8.615, 7.607], [5.41, 4.376, 14.437], [3.094, 1.62, 13.879], [4.035, 9.812, 9.771], [5.556, 5.339, 5.172], [1.045, 4.351, 5.833], [0.762, 9.642, 10.345], [8.348, 3.036, 8.172], [1.243, 9.675, 5.446], [7.632, 4.846, 9.97], [6.77, 1.498, 16.604], [0.204, 8.68, 6.223], [1.829, 6.635, 11.805], [4.712, 8.608, 15.594], [2.102, 2.23, 10.437], [0.362, 7.077, 9.681], [4.457, 6.346, 7.292], [3.912, 7.316, 15.062], [3.404, 6.367, 11.349], [7.862, 9.688, 6.392], [9.864, 2.401, 6.136], [7.805, 2.782, 16.823], [4.021, 10.445, 8.332], [7.293, 3.114, 5.724], [2.915, 6.08, 5.199], [0.907, 3.091, 9.844], [3.371, 5.82, 8.354], [4.822, 3.277, 6.643], [7.117, 3.914, 8.753], [6.941, 10.304, 9.796], [1.555, 5.878, 6.088], [6.131, 7.602, 11.504], [3.652, 4.265, 8.772], [3.831, 10.454, 5.212], [1.917, 5.953, 7.67], [3.85, 1.557, 8.421], [6.113, 4.17, 6.17], [2.712, 0.219, 14.566], [6.446, 7.773, 9.924], [5.303, 2.127, 16.988], [4.661, 8.756, 17.218], [1.891, 1.73, 6.064], [5.171, 9.845, 7.35], [3.888, 4.954, 11.906], [8.015, 0.734, 6.881], [0.844, 2.901, 6.569], [6.611, 0.078, 11.351], [9.223, 9.119, 5.714], [2.683, 10.059, 7.496], [0.941, 3.118, 8.182], [0.006, 8.632, 9.401], [7.451, 8.841, 9.206], [2.395, 0.167, 6.01], [1.083, 4.65, 10.28], [6.663, 9.066, 12.201], [8.362, 2.306, 6.702], [8.924, 8.683, 9.802], [4.749, 7.971, 5.293], [0.517, 7.113, 5.831], [4.431, 6.442, 5.678], [7.854, 0.734, 12.247], [0.293, 8.938, 7.83], [9.995, 2.62, 10.627], [5.069, 9.499, 5.751], [7.008, 0.184, 17.561], [4.256, 2.07, 18.604], [9.327, 2.262, 12.436], [3.677, 9.134, 21.008], [4.795, 7.386, 21.297], [6.16, 0.383, 22.77], [9.785, 3.495, 14.285], [3.676, 5.639, 21.009], [4.792, 0.385, 21.295], [8.904, 8.453, 14.983], [4.844, 3.944, 19.228], [7.458, 9.128, 22.398], [3.677, 2.137, 21.007], [9.925, 7.202, 18.947], [8.928, 5.632, 21.009], [6.204, 2.129, 20.811], [8.602, 0.379, 22.82], [6.774, 0.994, 15.051], [9.206, 4.028, 16.07], [2.21, 9.133, 22.402], [0.596, 5.603, 18.613], [3.353, 3.886, 22.821], [2.476, 1.412, 18.161], [4.645, 5.395, 17.083], [8.602, 3.877, 22.819], [4.792, 3.887, 21.295], [8.607, 7.38, 22.826], [7.455, 2.128, 22.396], [3.617, 5.665, 18.738], [3.959, 9.992, 15.192], [2.37, 4.224, 14.902], [2.207, 2.135, 22.397], [0.722, 2.301, 18.6], [0.911, 3.885, 22.771], [8.929, 9.128, 21.008], [6.091, 9.161, 18.527], [2.161, 6.931, 18.402], [10.046, 7.38, 21.3], [10.042, 3.88, 21.296], [0.958, 9.124, 20.818], [7.457, 5.629, 22.398], [0.004, 0.523, 19.052], [3.984, 5.327, 15.203], [3.359, 7.387, 22.828], [9.134, 7.42, 16.862], [6.207, 8.703, 15.02], [1.8, 9.627, 13.714], [0.28, 2.851, 16.663], [6.206, 9.126, 20.814], [6.165, 7.38, 22.771], [0.137, 9.634, 14.912], [8.025, 5.687, 16.396], [6.161, 3.883, 22.769], [2.207, 5.635, 22.401], [7.482, 7.811, 17.96], [0.954, 2.129, 20.813], [9.988, 3.924, 19.129], [7.543, 9.9, 14.15], [6.205, 5.63, 20.813], [0.282, 8.765, 16.71], [0.955, 5.629, 20.815], [2.173, 4.182, 18.639], [0.672, 1.851, 12.98], [3.353, 0.386, 22.82], [8.926, 2.128, 21.005], [9.326, 0.436, 14.357], [0.916, 7.38, 22.776], [0.911, 0.385, 22.771], [4.778, 0.26, 19.206], [1.23, 2.636, 14.715], [4.966, 7.189, 19.236], [10.043, 0.379, 21.296], [6.847, 5.314, 18.409], [4.555, 7.465, 11.88], [10.424, 5.694, 16.734], [1.828, 9.402, 18.454], [2.531, 0.164, 11.313], [5.292, 0.864, 11.74], [7.878, 3.81, 12.309], [5.174, 3.175, 12.517], [9.63, 5.771, 11.629], [1.501, 0.656, 15.632]]}, "structure_after_r2SCAN": {"cell_angstrom": [10.5, 10.5, 28.0], "elements": "Si O O Si O O Si O O O O O O O O O O O Si Si O Si O O O O Si Si O O Si O O Si Si O Si O Si Si O O O O Si Si O O O O O O O Si Si O O O Si Si Si O O Si O O O Si O O O Si O Hf Hf O Hf O O O Hf O O Hf O O O O O O Hf Hf Hf O O O O Hf O Hf Hf O O Hf Hf O O Hf O Hf Hf O Hf O Hf O Hf O O O O O Hf O O Hf O O O Hf O O O O O O O O O O O Hf O Hf Ac O O Ac Ac O O Ac O O", "tags": "1101100101110010011011110110010001000101000001111001001000110110100010101112221221122122211212112222111212211222211211112211221211212112212211121111111111", "positions_angstrom": [[0.571, 6.138, 10.866], [3.474, 6.484, 9.829], [6.627, 9.704, 5.315], [8.112, 5.247, 11.462], [6.992, 6.353, 12.005], [6.718, 4.893, 7.509], [4.509, 2.993, 8.222], [5.852, 3.006, 9.204], [7.6, 8.615, 7.607], [5.521, 4.17, 14.303], [3.214, 1.679, 13.704], [4.053, 9.772, 9.742], [5.556, 5.339, 5.172], [1.045, 4.351, 5.833], [0.668, 9.816, 10.33], [8.348, 3.036, 8.172], [1.243, 9.675, 5.446], [7.618, 4.869, 9.953], [6.915, 1.552, 16.368], [0.204, 8.68, 6.223], [1.797, 6.698, 11.841], [4.903, 8.644, 15.312], [2.243, 2.49, 10.44], [0.434, 7.207, 9.706], [4.457, 6.346, 7.292], [4.126, 7.378, 14.728], [3.39, 6.472, 11.456], [7.862, 9.688, 6.392], [9.864, 2.401, 6.136], [7.928, 2.853, 16.579], [4.021, 10.445, 8.332], [7.293, 3.114, 5.724], [2.915, 6.08, 5.199], [0.959, 3.194, 9.829], [3.371, 5.82, 8.354], [4.822, 3.277, 6.643], [7.117, 3.914, 8.753], [6.93, 10.314, 9.703], [1.555, 5.878, 6.088], [6.129, 7.633, 11.45], [3.652, 4.265, 8.772], [3.831, 10.454, 5.212], [1.917, 5.953, 7.67], [3.85, 1.557, 8.421], [6.113, 4.17, 6.17], [2.916, 0.24, 14.359], [6.448, 7.754, 9.871], [5.425, 2.13, 16.718], [4.726, 8.859, 16.926], [1.891, 1.73, 6.064], [5.171, 9.845, 7.35], [3.885, 5.235, 12.389], [8.015, 0.734, 6.881], [0.844, 2.901, 6.569], [6.621, 0.097, 11.255], [9.223, 9.119, 5.714], [2.683, 10.059, 7.496], [0.941, 3.118, 8.182], [-0.007, 8.73, 9.41], [7.45, 8.837, 9.187], [2.395, 0.167, 6.01], [1.042, 4.767, 10.221], [6.706, 9.092, 12.101], [8.362, 2.306, 6.702], [8.91, 8.683, 9.812], [4.749, 7.971, 5.293], [0.517, 7.113, 5.831], [4.431, 6.442, 5.678], [7.88, 0.768, 12.095], [0.293, 8.938, 7.83], [10.062, 2.666, 10.566], [5.069, 9.499, 5.751], [7.16, 0.253, 17.342], [4.354, 2.131, 18.302], [9.424, 2.24, 12.366], [3.772, 9.185, 20.692], [4.889, 7.436, 20.98], [6.254, 0.433, 22.453], [9.939, 3.537, 14.023], [3.77, 5.69, 20.692], [4.887, 0.435, 20.978], [9.094, 8.483, 14.672], [4.938, 4.005, 18.91], [7.553, 9.179, 22.081], [3.772, 2.187, 20.69], [10.015, 7.238, 18.665], [9.022, 5.682, 20.692], [6.298, 2.179, 20.494], [8.697, 0.429, 22.503], [6.966, 1.031, 14.831], [9.333, 4.079, 15.785], [2.304, 9.183, 22.085], [0.704, 5.659, 18.311], [3.448, 3.937, 22.504], [2.573, 1.476, 17.891], [4.661, 5.483, 16.667], [8.697, 3.928, 22.502], [4.887, 3.938, 20.978], [8.702, 7.431, 22.509], [7.549, 2.178, 22.079], [3.72, 5.713, 18.336], [4.265, 10.051, 14.784], [2.438, 4.256, 14.744], [2.302, 2.186, 22.08], [0.817, 2.341, 18.306], [1.006, 3.936, 22.454], [9.024, 9.179, 20.692], [6.192, 9.208, 18.222], [2.251, 6.983, 18.12], [10.141, 7.431, 20.984], [10.137, 3.93, 20.979], [1.053, 9.174, 20.501], [7.552, 5.68, 22.081], [0.086, 0.58, 18.773], [4.086, 5.349, 14.662], [3.453, 7.438, 22.511], [9.25, 7.466, 16.548], [6.459, 8.707, 14.912], [2.01, 9.642, 13.502], [0.374, 2.84, 16.377], [6.3, 9.177, 20.497], [6.26, 7.431, 22.454], [0.317, 9.653, 14.633], [8.162, 5.75, 16.047], [6.256, 3.934, 22.452], [2.301, 5.686, 22.084], [7.592, 7.878, 17.644], [1.048, 2.179, 20.496], [10.088, 3.973, 18.826], [7.697, 9.926, 13.945], [6.3, 5.681, 20.496], [0.405, 8.79, 16.424], [1.05, 5.68, 20.498], [2.265, 4.232, 18.35], [0.795, 1.809, 12.806], [3.448, 0.437, 22.503], [9.021, 2.178, 20.688], [9.49, 0.478, 14.107], [1.01, 7.43, 22.459], [1.006, 0.435, 22.454], [4.872, 0.316, 18.906], [1.398, 2.634, 14.517], [5.075, 7.238, 18.911], [10.138, 0.43, 20.979], [6.897, 5.411, 18.032], [4.556, 7.605, 11.813], [10.548, 5.734, 16.434], [1.973, 9.456, 18.153], [2.549, 0.328, 11.209], [5.301, 0.871, 11.649], [7.941, 3.827, 12.249], [5.31, 3.2, 12.271], [9.605, 5.885, 11.596], [1.712, 0.61, 15.455]]}, "run_times": ["melt and quench of 2 cells with the learned potential PET-MAD, 64 runs (154 atoms): 1,925 to 4,629 s each on 4 vCPUs (AMD EPYC, Intel Xeon).", "r²SCAN relaxation, 128 runs (154 atoms): 229 to 1,231 s each on 16 vCPUs (AMD EPYC, Intel Xeon).", "HSE06 single point, 4 runs (154 atoms): 626 to 1,275 s each on 16 vCPUs (AMD EPYC)."]}